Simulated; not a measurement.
{"formula": "MgGeN2", "space_group": "Pna2_1", "property": "core-level binding energy in X-ray photoemission", "of": {"line": "N 1s"}, "method": {"name": "HSE06 without the valence electrons' spin–orbit coupling, with a core electron taken out of one atom in a supercell of 64 atoms, and the valence electrons relaxed (ΔSCF)", "program": "dft", "known_error": "In our tests without moments, this calculation in HSE06 missed 25 measured lines of B to Ti by 0.45 eV on average, mostly on the low side."}, "notes": ["The hole leaves the supercell charged. The DFT code adds 0.49 eV for its periodic images, with the electrons' permittivity of 4.5 to 4.7 that it gives in r²SCAN.", "Counted from the valence band's top, an energy tells as much of that top as of the atom's charge, and a spectrum that is counted from the Fermi level would lie higher.", "The sites of N are numbered as the structure lists them, and a value without a site is the mean over its atoms.", "The energies are the calculation's own, with no measured line to set their scale. In the supercell, the DFT code's search for a lower state of the electrons was off. Satellites, vibrations and surfaces are left out.", "The remaining notes are on the crystal's structure and ground state.", "The gap in r²SCAN is typically 20 to 30% too narrow, by our tests."], "structure": {"cell": {"a": 5.497, "b": 6.606, "c": 5.171}, "sites": [["Mg", "4a", 0.0849, 0.1234, 0], ["Ge", "4a", 0.0736, 0.6258, 0.0078], ["N", "4a", 0.0598, 0.6066, 0.3673], ["N", "4a", 0.1006, 0.1439, 0.406]], "relaxed_in": "r²SCAN", "starting_structure": "a calculated one from the Materials Project"}, "values": {"binding_energy_from_the_valence_band_top_eV": 394.18, "binding_energy_from_the_valence_band_top_by_site_eV": {"N1": 394.14, "N2": 394.21}, "counted_from": "the valence band's top"}, "ground_state": {"method": "r²SCAN", "program": "dft", "energy_above_hull_meV_per_atom": 0, "magnetic_order": "none"}, "notes_on_the_results": {"notes": ["The same calculation in plain r²SCAN gives a mean of 395.20 eV. Part of that difference is the core's own, and alike in all of the element's crystals.", "The remaining notes are on the crystal's structure and ground state.", "An estimate puts this formula's other structure higher. It rests on a stored DFT result in the DFT code's r²SCAN+rVV10, shifted by a fit to the scale of the DFT code's r²SCAN. Only the shift depends on a structure that a learned potential relaxed."]}, "run_times": {"this_property": ["HSE06 single point (16 atoms, 32 k-points): 22 s on 16 vCPUs (AMD EPYC).", "r²SCAN DFPT permittivity and Born charges with their ground state (16 atoms, 54 k-points, 54-point k-mesh for the density and further k-points of its own for the field's response): 29 s on 16 vCPUs (Intel Xeon).", "pydefect, image-charge correction: 1 s on 4 vCPUs (AMD EPYC).", "HSE06 ΔSCF core-level binding energy from a ground state and a spin-polarised core-hole run, 2 runs (64 atoms, 8 k-points): 35 to 39 min each on 16 vCPUs (AMD EPYC).", "r²SCAN single point (16 atoms, 32 k-points): 6 s on 4 vCPUs (AMD EPYC).", "r²SCAN ΔSCF core-level binding energy from a ground state and a spin-polarised core-hole run, 2 runs (64 atoms, 8 k-points): 71 to 73 s each on 16 vCPUs (AMD EPYC).", "Together these used 21 vCPU-hours."]}}